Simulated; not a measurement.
{"formula": "CaNiIr", "space_group": "Imma", "property": "relaxed structure and formation energy", "method": {"name": "r²SCAN", "program": "dft", "known_error": "On magnetic metals in our tests, it missed measured formation enthalpies by 0.08 eV per atom and volumes by 2% on average. Its competing phases and elements may have used any of our builds. Put on one zero, their energies agreed within 0.13 meV per atom in nine of ten, but about one magnetic run in fifty ended in another state."}, "notes": ["A learned potential took the relaxation's first steps, and DFT finished it. No distortion of lower symmetry was looked for, except any that an order of spins or orbitals brings, so the crystal may be unstable against one.", "The values with spin–orbit coupling rest on a further run, with no atom moved and the spins started along c. All the others leave it out.", "The hull is built from a list of measured and predicted phases of these elements, in the same method. Most of those were relaxed by a learned potential and then loosely by DFT, which in a few left the potential's cell as it was.", "In our tests the cohesive energies of 22 transition metals missed by 0.4 eV per atom on average, and a compound carries its elements' errors in proportion.", "The states at the Fermi level are averaged over about 0.1 eV.", "The formation energy is relative to fcc Ca, ferromagnetic fcc Ni and fcc Ir."], "caution": "Some of these results are doubtful; see the notes after them.", "values": {"formation_energy_eV_per_atom": -0.395, "energy_above_hull_meV_per_atom": 20, "cohesive_energy_eV_per_atom": 5.02, "band_gap_eV": 0.0, "states_at_fermi_level_per_eV_per_atom": 0.65, "unenhanced_sommerfeld_coefficient_mJ_per_K2_per_mol_of_atoms": 1.53, "density_g_per_cm3": 9.84, "volume_Å3_per_atom": 16.36, "magnetic_order": "ferromagnetic", "kind_of_order_is_decided_in_this_method": true, "net_moment_μB_per_formula_unit": 0.21, "formation_energy_with_spin_orbit_eV_per_atom": -0.398, "band_gap_with_spin_orbit_eV": 0.0, "dimensions_of_bonding": 3, "is_polar": false, "nearest_neighbours_Å": {"Ni–Ni": 2.57, "Ni–Ir": 2.59, "Ca–Ir": 3.03}, "neighbours": {"Ca": "6 Ir (4 at 3.03 and 2 at 3.04 Å), 6 Ni (4 at 3.04 and 2 at 3.05 Å) and 4 Ca (2 at 3.15 and 2 at 3.19 Å)", "Ni": "2 Ni at 2.57 Å, 4 Ir at 2.59 Å and 6 Ca (4 at 3.04 and 2 at 3.05 Å) [icosahedron]", "Ir": "4 Ni at 2.59 Å, 2 Ir at 2.60 Å and 6 Ca (4 at 3.03 and 2 at 3.04 Å) [icosahedron]"}, "lowest_mixture_of_other_formulas": [{"formula": "Ca2Ni3Ir", "space_group": "R-3m", "share_of_atoms": 0.5, "formation_energy_eV_per_atom": -0.276, "structure_is_from": "Alexandria"}, {"formula": "Ca2NiIr3", "space_group": "R-3m", "share_of_atoms": 0.5, "formation_energy_eV_per_atom": -0.476, "structure_is_from": "Alexandria"}], "energy_above_that_mixture_meV_per_atom": -19}, "structure": {"cell": {"a": 5.139, "b": 5.193, "c": 7.357}, "sites": [["Ca", "4e", 0, 0.25, 0.6265], ["Ni", "4c", 0.25, 0.25, 0.25], ["Ir", "4a", 0, 0, 0]], "relaxed_in": "r²SCAN", "before_relaxation": {"source": "a calculated one from the Open Quantum Materials Database", "space_group": "Imma", "cell": {"a": 5.192, "b": 5.228, "c": 7.434}, "sites": [["Ca", "4e", 0, 0.25, 0.6266], ["Ni", "4c", 0.25, 0.25, 0.25], ["Ir", "4a", 0, 0, 0]]}}, "notes_on_the_results": {"notes": ["The crystal lies 20 meV per atom above another structure of this formula, one from our own calculations in space group P4_122. That structure has a formation energy of −0.416 eV per atom and 16.3 Å³ per atom, and is listed with 12 atoms in its primitive cell. On its own mesh of k-points, that structure's gap is zero in r²SCAN.", "The relaxed crystal is itself among the listed phases, one from OQMD.", "DFT often gives a metal weak moments that the real one lacks, so this one's may not be real.", "Its states at the Fermi level have no value with spin–orbit coupling, since the ground state and the further runs with it and without it don't all have the same net moment, which may or may not be the coupling's doing.", "The moments vanish in a run with spin–orbit coupling, so the magnetic order that is given may exist only without it."]}, "run_times": {"relaxation_and_ground_state": ["The learned potential PET-OMat, first guess at the structure, which DFT may not use (6 atoms): 7 s on 4 vCPUs (AMD EPYC).", "r²SCAN single point, 17 runs: from 6 s (6 atoms, 7×7×7 k-mesh, light settings) to 70 s (6 atoms, 384 k-points, spin-polarised, light settings) on 4 vCPUs, summing to 8.4 min.", "r²SCAN relaxation, 2 runs (6 atoms, spin-polarised): 24 s (384 k-points, 5 steps) and 84 s (10×10×10 k-mesh, 4 steps) on 4 vCPUs.", "r²SCAN single point with band energies (6 atoms, 10×10×10 k-mesh, bands at 348 k-points, spin-polarised): 37 s on 4 vCPUs (AMD EPYC 9R45).", "r²SCAN single point with density of states (6 atoms, 192 k-points, 1,536-point k-mesh for the density of states, spin-polarised): 19 s on 4 vCPUs (AMD EPYC 9R45).", "r²SCAN+SOC single point with density of states (6 atoms, 192 k-points, 1,536-point k-mesh for the density of states): 41 s on 16 vCPUs (Intel Xeon 6975P-C).", "r²SCAN+SOC single point with density of states (6 atoms, 192 k-points, 1,536-point k-mesh for the density of states): 2.4 min on 4 vCPUs (Intel Xeon 6975P-C).", "r²SCAN+SOC single point with density of states (6 atoms, 192 k-points, 1,536-point k-mesh for the density of states): 5.8 min on 16 vCPUs (Intel Xeon).", "Together these used 2.6 vCPU-hours."]}}